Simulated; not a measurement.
{"formula": "La5B2O2N4", "space_group": "C2/m", "property": "relaxed structure and formation energy", "method": {"name": "r²SCAN", "program": "dft", "known_error": "On compounds other than oxides and halides in our tests, it missed measured formation enthalpies by 0.06 eV per atom and volumes by 1.6% on average. Its competing phases and elements may have used one too. Put on one zero, their energies agreed within 0.13 meV per atom in nine of ten, but about one magnetic run in fifty ended in another state."}, "notes": ["A learned potential took the relaxation's first steps, and DFT finished it. No distortion of lower symmetry was looked for, except any that an order of spins or orbitals brings, so the crystal may be unstable against one.", "The hull is built from a list of measured and predicted phases of these elements, in the same method. Most of those were relaxed by a learned potential and then loosely by DFT, which in a few left the potential's cell as it was.", "The states at the Fermi level are averaged over about 0.1 eV.", "A label such as La1 counts that element's sites, in the structure's order.", "Our list of phases has no other structure of this formula, so none was compared."], "values": {"formation_energy_eV_per_atom": -2.018, "energy_above_hull_meV_per_atom": 0, "cohesive_energy_eV_per_atom": 6.39, "band_gap_eV": 0.0, "states_at_fermi_level_per_eV_per_atom": 0.22, "unenhanced_sommerfeld_coefficient_mJ_per_K2_per_mol_of_atoms": 0.53, "density_g_per_cm3": 6.75, "volume_Å3_per_atom": 15.22, "magnetic_order": "none", "dimensions_of_bonding": 3, "is_polar": false, "nearest_neighbours_Å": {"B–N": 1.49, "La–N": 2.46, "La–O": 2.56}, "neighbours": {"La1": "2 N at 2.46 Å and 4 O at 2.60 Å [LaN₂O₄ octahedron]", "La2": "3 O (1 at 2.56 and 2 at 2.68 Å) and 4 N (2 at 2.64 and 2 at 2.66 Å)", "La3": "5 N (1 at 2.47, 2 at 2.60 and 2 at 2.63 Å) and 1 O at 2.86 Å [LaN₅O trigonal prism]", "B": "2 N at 1.49 and 1.50 Å (118° apart) and 1 B at 1.79 Å", "O": "6 La at 2.56 to 2.86 Å", "N1 and N2": "1 B at 1.49 to 1.50 Å and 5 La at 2.46 to 2.66 Å"}, "shortest_distances_of_other_pairs_Å": {"La–B": 2.86, "La–La": 3.65}, "lowest_mixture_of_other_formulas": [{"formula": "La3B2N4", "space_group": "Immm", "share_of_atoms": 0.529, "formation_energy_eV_per_atom": -1.514, "structure_is_from": "the Materials Project"}, {"formula": "La2ON", "space_group": "R-3m", "share_of_atoms": 0.29, "formation_energy_eV_per_atom": -2.375, "structure_is_from": "Alexandria"}, {"formula": "La2O3", "space_group": "P-3m1", "share_of_atoms": 0.136, "formation_energy_eV_per_atom": -3.683, "structure_is_from": "the Materials Project"}, {"formula": "LaB4", "space_group": "P4/mbm", "share_of_atoms": 0.045, "formation_energy_eV_per_atom": -0.623, "structure_is_from": "the Materials Project"}], "energy_above_that_mixture_meV_per_atom": -1}, "structure": {"cell": {"a": 12.494, "b": 3.652, "c": 9.045, "beta": 106.52}, "sites": [["La", "2a", 0, 0, 0], ["La", "4i", 0.3135, 0, 0.1894], ["La", "4i", 0.3768, 0, 0.6206], ["B", "4i", 0.0542, 0, 0.5897], ["O", "4i", 0.346, 0, 0.9222], ["N", "4i", 0.0274, 0, 0.7412], ["N", "4i", 0.1741, 0, 0.5926]], "relaxed_in": "r²SCAN", "before_relaxation": {"source": "a calculated one, made by putting other elements into a structure from the Materials Project or the Crystallography Open Database and relaxing it with the learned potential PET-OMat", "space_group": "C2/m", "cell": {"a": 12.492, "b": 3.676, "c": 9.03, "beta": 106.74}, "sites": [["La", "2a", 0, 0, 0], ["La", "4i", 0.3134, 0, 0.1921], ["La", "4i", 0.3773, 0, 0.6203], ["B", "4i", 0.0539, 0, 0.5887], ["O", "4i", 0.3467, 0, 0.9257], ["N", "4i", 0.0285, 0, 0.7425], ["N", "4i", 0.1747, 0, 0.5917]]}}, "notes_on_the_results": {"notes": ["Through its 4 O and 2 N, La1 shares edges with 12 La, and corners with 4 La (La–O–La 174°). Through its 3 O and 4 N, La2 shares faces with 2 La, edges with 9 La, and corners with 7 La. Through its 1 O and 5 N, La3 shares edges with 10 La, and corners with 5 La (La–N/O–La 169 to 179°). That count leaves out B.", "The formation energy is relative to double hcp La, α-rhombohedral B, O₂ molecules and N₂ molecules.", "No lower state came from starting with parallel spins."]}, "run_times": {"relaxation_and_ground_state": ["r²SCAN single point, 4 runs (13 atoms): from 9 s (180 k-points, light settings) to 44 s (180 k-points, spin-polarised, light settings) on 4 vCPUs, summing to 97 s.", "r²SCAN single point (13 atoms, 480 k-points): 9 s on 16 vCPUs (AMD EPYC).", "r²SCAN relaxation (13 atoms, 225 k-points, 6 steps): 23 s on 4 vCPUs (Intel Xeon 6975P-C).", "r²SCAN single point with band energies (13 atoms, 240 k-points, bands at 314 k-points): 16 s on 16 vCPUs (AMD EPYC).", "Together these used 15 vCPU-minutes."]}}